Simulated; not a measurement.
{"formula": "Pb2AuI7", "space_group": "P-1", "property": "spin–orbit splittings at the band edges", "method": {"name": "r²SCAN with spin–orbit coupling", "program": "dft", "known_error": "In our tests on 11 semiconductors with no atom heavier than tellurium, r²SCAN's split-off energies were typically 5% under the measured ones (in Carrier and Wei, arXiv:cond-mat/0403409), while its gaps are usually too narrow, and its spin splittings have had only one test against measurement (Sakano et al., arXiv:1205.3005)."}, "notes": ["The bands, and so the gap, were made self-consistent with spin–orbit coupling, with no atom moved.", "The crystal has an inversion, which with time reversal keeps every level twofold, so no band's spins are split.", "Coordinates of k are in the reciprocal axes of the conventional cell.", "The remaining notes are on the crystal's structure and ground state.", "With spin–orbit coupling a gap in r²SCAN+rVV10 is usually too narrow, so it needn't be nearer the real one than the gap without."], "caution": "The crystal's structure or ground state is in some doubt; see the notes after the results.", "structure": {"cell": {"a": 4.53, "b": 7.454, "c": 12.251, "alpha": 76.01, "beta": 84.22, "gamma": 73.19}, "sites": [["Pb", "2i", 0.3413, 0.2267, 0.6415], ["Au", "1a", 0, 0, 0], ["I", "1b", 0, 0, 0.5], ["I", "2i", 0.0197, 0.8997, 0.8045], ["I", "2i", 0.2367, 0.2904, 0.9049], ["I", "2i", 0.3007, 0.4634, 0.3629]], "relaxed_in": "r²SCAN+rVV10", "starting_structure": "a calculated one from the Open Quantum Materials Database"}, "values": {"r²SCAN_gap_without_the_coupling_eV": 0.99, "r²SCAN_gap_with_the_coupling_eV": 0.88, "valence_top_at": "near k = (0.1, 0.13, −0.04)", "conduction_bottom_at": "zone-boundary point k = (0.5, 0.5, 0)", "valence_spin_splitting_meV": 0, "valence_spin_splitting_coefficient_α_eV_Å": 0, "conduction_spin_splitting_meV": 0, "conduction_spin_splitting_coefficient_α_eV_Å": 0}, "ground_state": {"method": "r²SCAN+rVV10", "program": "dft", "energy_above_hull_meV_per_atom": 0, "magnetic_order": "none"}, "notes_on_the_results": {"notes": ["Without the coupling, neither edge is a threefold level that lies clear of the other bands, so no split-off energy is given.", "The remaining notes are on the crystal's structure and ground state.", "In our tests on compounds of Rh, Ir, Pd, Pt or Au with oxygen or a halogen, so narrow a gap in r²SCAN+rVV10 was typically 45 to 65% narrower than HSE06's, which may itself be too wide."]}, "run_times": {"this_property": ["r²SCAN single point (10 atoms, 30 k-points): 17 s on 4 vCPUs (AMD EPYC).", "r²SCAN single point (10 atoms, 120 k-points): 14 s on 16 vCPUs (AMD EPYC).", "r²SCAN single point with band energies, 2 runs (10 atoms, 30 k-points): 16 s (bands at 98 k-points) and 21 s (bands at 131 k-points) on 16 vCPUs (AMD EPYC).", "r²SCAN+SOC single point with band energies (10 atoms, 30 k-points, with a search for the band edges over many further k-points): 21 s on 16 vCPUs (AMD EPYC).", "Together these used 20 vCPU-minutes."]}}